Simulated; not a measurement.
{"formula": "MgCrAu14", "space_group": "P4/mmm", "property": "plasma frequency and Fermi velocity", "method": {"name": "r²SCAN", "program": "The DFT code and BoltzTraP2 26.3.1", "known_error": "In our tests on 28 metals, its plasma frequencies missed the measured ones by 13% in the median and were mostly too high, most of all in the magnets Fe and FeSn, at 1.7 and 2.6 times the measured."}, "notes": ["BoltzTraP2 interpolated the bands from 3300 irreducible k-points. The sums over the Fermi surface are at 300 K, without spin–orbit coupling. The plasma frequency is Drude's, unscreened. All electrons are taken to have one mean free path λ, which isn't calculated. Correlations that make electrons heavier are left out.", "These are the figures of the magnetic order that is given, and can change much with that order.", "The remaining notes are on the crystal's structure and ground state.", "r²SCAN puts the magnetic metals Cr, Fe and Co too low in energy beside many of their compounds, so one that has been made can seem unstable, most of all where that element is among its competing phases.", "r²SCAN can give a metal moments that are too large, or that the real one lacks, and can choose the wrong order."], "structure": {"cell": {"a": 5.787, "c": 8.288}, "sites": [["Mg", "1a", 0, 0, 0], ["Cr", "1c", 0.5, 0.5, 0], ["Au", "1b", 0, 0, 0.5], ["Au", "1d", 0.5, 0.5, 0.5], ["Au", "2e", 0, 0.5, 0.5], ["Au", "2f", 0, 0.5, 0], ["Au", "8r", 0.2501, 0.2501, 0.2446]], "relaxed_in": "r²SCAN", "starting_structure": "a calculated one from the Alexandria database"}, "values": {"plasma_frequency_eV": 6.24, "rms_fermi_velocity_1e5_m_per_s": 8.97, "resistivity_times_mean_free_path_1e-16_ohm_m2": 12.1, "lowest_plasma_frequency_eV": 6.19, "highest_plasma_frequency_eV": 6.33, "resistivity_times_mean_free_path_along_best_axis_1e-16_ohm_m2": 11.4, "resistivity_times_mean_free_path_along_worst_axis_1e-16_ohm_m2": 12.4, "spin_polarisation_of_current_percent": -7}, "ground_state": {"method": "r²SCAN", "program": "dft", "energy_above_hull_meV_per_atom": 11, "magnetic_order": "ferromagnetic"}, "notes_on_the_results": {"notes": ["The plasma frequency is 6.19 eV in the ab plane and 6.33 along c, with a root mean square of 6.24.", "The resistivity times λ is 12.4 × 10⁻¹⁶ Ω m² in the ab plane and 11.4 along c, with a harmonic mean of 12.1.", "The mean plasma frequency is 4.26 eV for the majority spin and 4.56 eV for the minority spin, which add in squares. In these sums the two spins have 0.17 and 0.16 states per eV and atom, with root-mean-square velocities of 8.50 and 9.44 × 10⁵ m/s. With one relaxation time, the current's spin polarisation is 7%, in favour of the minority spin."]}, "run_times": {"this_property": ["r²SCAN single point with band energies, 32 runs (16 atoms, 768 k-points, spin-polarised): from 52 s (bands at 243 k-points) to 4.5 min (bands at 275 k-points) on 16 vCPUs, summing to 57 min.", "BoltzTraP2, band interpolation and Boltzmann transport, 5 runs (16 atoms): from 21 s (15 bands, 84 irreducible k-points) to 30 s (16 bands, 1,224 irreducible k-points) on 4 vCPUs (Intel Xeon), summing to 2.1 min.", "BoltzTraP2, band interpolation and Boltzmann transport (16 atoms, 16 bands, 3,300 irreducible k-points): 65 s on 32 vCPUs (AMD EPYC).", "Together these used 16 vCPU-hours."]}}